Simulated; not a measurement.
{"formula": "Ni2RhSb", "space_group": "C2/m", "property": "Mössbauer parameters", "of": {"nucleus": "121Sb"}, "method": {"name": "r²SCAN", "program": "dft", "known_error": "In our tests its isomer shifts missed 16 measured ones by 0.5 mm/s on average, and its quadrupole couplings missed 83 measured ones of various elements, three of them Sb's, by 10% in the median."}, "notes": ["The parameters are for atoms at rest. Velocities are for the γ ray of 37.13 keV. The coupling is eQVzz, for the ground level's tabulated quadrupole moment Q of −543 mb (Stone, IAEA, INDC(NDS)-0833, 2021).", "The hyperfine field rests on the calculated magnetic order, leaves out its orbital and dipolar parts, and isn't given as a value. At Sb in Pd₂MnSb it was 15% too large (Phys. Rev. C 13, OSTI 7362589).", "The isomer shift is against InSb, from the density at the nucleus by a straight line that is fitted to the measured shifts of 16 sites. In our tests that line put InSb itself at +0.47 mm/s, and not at zero. How well it ranks similar crystals hasn't been tested.", "Spin–orbit coupling is left out, which can move the gradients at and beside Sb. In our tests it moved some heavy elements' by next to nothing, and Bi's in Bi₂Se₃ by over half.", "The gradients are those of the magnetic state, whose order, uneven filling of the orbitals or slight distortion can give a site a gradient or an asymmetry that the structure's symmetry forbids.", "A range runs over a site's atoms, which the magnetic state makes differ."], "caution": "The crystal's structure or ground state is in some doubt; see the notes after the results.", "structure": {"cell": {"a": 8.205, "b": 3.861, "c": 7.721, "beta": 117.83}, "sites": [["Ni", "2a", 0, 0, 0], ["Ni", "2c", 0, 0, 0.5], ["Ni", "4i", 0.2477, 0, 0.3823], ["Rh", "4i", 0.2548, 0, 0.8695], ["Sb", "4i", 0.4995, 0, 0.2597]], "relaxed_in": "r²SCAN", "starting_structure": "a calculated one from the Alexandria database"}, "values": {"sites": {"Sb": {"isomer_shift_mm_per_s": 3.4, "quadrupole_coupling_mm_per_s": 1.96, "Vzz_1e21_V_per_m2": -4.47, "asymmetry": {"from": 0.28, "to": 0.33}, "contact_hyperfine_field_T": null}}}, "ground_state": {"method": "r²SCAN", "program": "dft", "energy_above_hull_meV_per_atom": 104, "magnetic_order": "antiferromagnetic"}, "notes_on_the_results": {"notes": ["At Sb the calculation gives a contact hyperfine field of size 1.5 to 1.7 T.", "By Löwdin's projections, Sb's valence shell holds 1.52 s and 3.52 p electrons, of which the p orbital along the axis of Vzz holds 1.19 electrons, and the two across it 1.16 each on average. These counts move charge from anions to cations, so they compare only between sites with like neighbours, and to about 0.03 electron. In our tests an imbalance of under 0.2 electron followed the gradient poorly. In a few test crystals an s electron was worth about −19 mm/s of shift, and a p electron +1.", "The remaining notes are on the crystal's structure and ground state.", "DFT often gives a metal weak moments that the real one lacks, so this one's may not be real."]}, "run_times": {"this_property": ["r²SCAN single point with electric field gradients, 2 runs (32 atoms, spin-polarised): 4.6 min (128 k-points) and 28 min (270 k-points) on 16 vCPUs (Intel Xeon).", "r²SCAN single point (32 atoms, 288 k-points, spin-polarised): 37 min on 16 vCPUs (Intel Xeon).", "Together these used 19 vCPU-hours."]}}